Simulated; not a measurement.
{"formula": "Rh2CuAl8", "space_group": "C2/m", "property": "relaxed structure and formation energy", "method": {"name": "r²SCAN", "program": "dft", "known_error": "On alloys and other crystals with few anions or none in our tests, it missed measured formation enthalpies by 0.05 eV per atom and volumes by 1.5% on average. Its competing phases and elements may have used any of our builds. Put on one zero, their energies agreed within 0.13 meV per atom in nine of ten, but about one magnetic run in fifty ended in another state."}, "notes": ["A learned potential took the relaxation's first steps, and DFT finished it. No distortion of lower symmetry was looked for, except any that an order of spins or orbitals brings, so the crystal may be unstable against one.", "The hull is built from a list of measured and predicted phases of these elements, in the same method. Most of those were relaxed by a learned potential and then loosely by DFT, which in a few left the potential's cell as it was.", "In our tests the cohesive energies of 22 transition metals missed by 0.4 eV per atom on average, and a compound carries its elements' errors in proportion.", "The states at the Fermi level are averaged over about 0.1 eV.", "A label such as Al1 counts that element's sites, in the structure's order.", "The formation energy is relative to fcc Rh, fcc Cu and fcc Al.", "Our list of phases has no other structure of this formula, so none was compared."], "values": {"formation_energy_eV_per_atom": -0.48, "energy_above_hull_meV_per_atom": 87, "cohesive_energy_eV_per_atom": 4.44, "band_gap_eV": 0.0, "states_at_fermi_level_per_eV_per_atom": 0.26, "unenhanced_sommerfeld_coefficient_mJ_per_K2_per_mol_of_atoms": 0.61, "density_g_per_cm3": 4.91, "volume_Å3_per_atom": 14.93, "magnetic_order": "none", "dimensions_of_bonding": 3, "is_polar": false, "nearest_neighbours_Å": {"Al–Al": 2.48, "Cu–Al": 2.5, "Rh–Al": 2.51}, "neighbours": {"Rh": "10 Al at 2.51 to 2.72 Å", "Cu": "12 Al (2 at 2.50, 8 at 2.74 and 2 at 3.19 Å) [distorted icosahedron]", "Al1": "2 Rh at 2.69 Å, 2 Cu at 2.74 Å and 9 Al at 2.80 to 3.23 Å", "Al2": "8 Al (2 at 2.48 to 2.49 and 6 at 2.84 to 3.13 Å), 2 Cu at 2.50 and 3.19 Å and 2 Rh at 2.51 Å", "Al3": "9 Al at 2.54 to 3.23 Å, 3 Rh (1 at 2.55, 1 at 2.64 and 1 at 2.72 Å) and 1 Cu at 2.74 Å"}, "lowest_mixture_of_other_formulas": [{"formula": "Rh2Al5", "space_group": "P6_3/mmc", "share_of_atoms": 0.477, "formation_energy_eV_per_atom": -0.797, "structure_is_from": "the Materials Project"}, {"formula": "CuAl2", "space_group": "Fm-3m", "share_of_atoms": 0.273, "formation_energy_eV_per_atom": -0.211, "structure_is_from": "the Materials Project"}, {"formula": "Rh2Al9", "space_group": "P2_1/c", "share_of_atoms": 0.25, "formation_energy_eV_per_atom": -0.517, "structure_is_from": "the Materials Project"}], "energy_above_that_mixture_meV_per_atom": 87}, "structure": {"cell": {"a": 6.938, "b": 13.537, "c": 4.704, "beta": 131.96}, "sites": [["Rh", "4g", 0, 0.3391, 0], ["Cu", "2a", 0, 0, 0], ["Al", "4h", 0, 0.1034, 0.5], ["Al", "4i", 0.4237, 0, 0.6753], ["Al", "8j", 0.2463, 0.3225, 0.7528]], "relaxed_in": "r²SCAN", "before_relaxation": {"source": "a calculated one from the Alexandria database", "space_group": "C2/m", "cell": {"a": 6.996, "b": 13.711, "c": 4.741, "beta": 132.12}, "sites": [["Rh", "4g", 0, 0.3393, 0], ["Cu", "2a", 0, 0, 0], ["Al", "4h", 0, 0.1022, 0.5], ["Al", "4i", 0.4286, 0, 0.6789], ["Al", "8j", 0.2465, 0.3215, 0.7519]]}}, "notes_on_the_results": {"notes": ["No moments survive from a start with parallel spins."]}, "run_times": {"relaxation_and_ground_state": ["The learned potential PET-MAD, first guess at the structure, which DFT may not use (11 atoms): 14 s on 4 vCPUs (AMD EPYC).", "r²SCAN single point, 2 runs (11 atoms): 5 s (192 k-points, light settings) and 7 s (60 k-points, spin-polarised) on 4 vCPUs (AMD EPYC).", "r²SCAN single point, 2 runs (11 atoms): 8 s (192 k-points, spin-polarised, light settings) and 9 s (540 k-points) on 16 vCPUs (AMD EPYC).", "r²SCAN relaxation, 2 runs (11 atoms, 5 steps): 11 s (240 k-points) and 14 s (540 k-points) on 16 vCPUs (AMD EPYC).", "r²SCAN single point with band energies (11 atoms, 288 k-points, bands at 409 k-points): 12 s on 16 vCPUs (AMD EPYC).", "Together these used 16 vCPU-minutes."]}}